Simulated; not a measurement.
{"formula": "CuInCrS4", "space_group": "Imma", "property": "electric field gradients and quadrupole couplings", "method": {"name": "r²SCAN", "program": "dft", "known_error": "In our tests on 74 crystals, none a known magnet or with a U, 83 quadrupole couplings lay typically 10% from the measured ones, but small ones can be far off, and in four salts with nearly degenerate d orbitals Fe's Mössbauer splittings were mostly 1.6 to 3 times too large."}, "notes": ["The gradients are for atoms at rest. Vzz is the tensor's principal value of largest size. A coupling is the size of eQVzz/h, for the isotope's tabulated quadrupole moment Q (Stone, IAEA, INDC(NDS)-0833, 2021). A site's number counts its element's sites in the structure's order.", "Spin–orbit coupling is left out, which can move the gradients at and beside In. In our tests it moved some heavy elements' by next to nothing, and Bi's in Bi₂Se₃ by over half.", "The gradients are those of the magnetic state, whose order, uneven filling of the orbitals or slight distortion can give a site a gradient or an asymmetry that the structure's symmetry forbids. Where it makes a site's atoms differ, the largest is given. An NQR line leaves out the hyperfine field of that order, which would split it.", "The remaining notes are on the crystal's structure and ground state.", "Without a U, r²SCAN can turn an insulating sulfide or selenide with moments into a metal, as r²SCAN did GaV₄S₈ in our tests, though most such metals had no gap in HSE06 either.", "r²SCAN can give a metal moments that are too large, or that the real one lacks, and can choose the wrong order."], "caution": "Some of these results are doubtful; see the notes after them.", "values": {"sites": {"Cu": {"Vzz_1e21_V_per_m2": -2.72, "asymmetry": 0.33, "Vzz_axis": "along b", "isotope": "63Cu", "quadrupole_coupling_size_MHz": 14.5, "highest_NQR_line_MHz": 7.37}, "In": {"Vzz_1e21_V_per_m2": 1.61, "asymmetry": 0.55, "isotope": "115In", "quadrupole_coupling_size_MHz": 30.0, "highest_NQR_line_MHz": 4.87}, "Cr": {"Vzz_1e21_V_per_m2": -0.57, "asymmetry": 0.05, "isotope": "53Cr", "quadrupole_coupling_size_MHz": 2.07, "highest_NQR_line_MHz": 1.03}, "S1": {"Vzz_1e21_V_per_m2": 2.04, "asymmetry": 0.37, "isotope": "33S", "quadrupole_coupling_size_MHz": 3.42, "highest_NQR_line_MHz": 1.75}, "S2": {"Vzz_1e21_V_per_m2": 3.34, "asymmetry": 0.09, "isotope": "33S", "quadrupole_coupling_size_MHz": 5.61, "highest_NQR_line_MHz": 2.81}}}, "structure": {"cell": {"a": 7.102, "b": 7.281, "c": 10.278}, "sites": [["Cu", "4e", 0, 0.25, 0.6267], ["In", "4a", 0, 0, 0], ["Cr", "4c", 0.25, 0.25, 0.25], ["S", "8h", 0, 0.0207, 0.2524], ["S", "8i", 0.2444, 0.25, 0.484]], "relaxed_in": "r²SCAN", "starting_structure": "a calculated one from the Alexandria database"}, "ground_state": {"method": "r²SCAN", "program": "dft", "energy_above_hull_meV_per_atom": 69, "magnetic_order": "ferrimagnetic"}, "notes_on_the_results": {"notes": ["By Löwdin's projections, Cu's d orbitals hold 9.63 electrons, and dxy + dx²−y² − (dxz + dyz)/2 − dz² is −0.05, with z along the axis of Vzz. These counts move charge from anions to cations, so they compare only between sites with like neighbours, and to about 0.03 electron. A positive imbalance makes Vzz more positive, but uneven p orbitals, which aren't counted, often outweigh it.", "At In, Cr, S1 and S2, a coarser mesh of k-points may change the gradient by up to a quarter, or by 0.04 × 10²¹ V/m² where it is small."]}, "run_times": {"this_property": ["r²SCAN single point with electric field gradients, 2 runs (14 atoms, spin-polarised): 37 s (7×7×7 k-mesh) and 92 s (9×9×9 k-mesh) on 16 vCPUs (AMD EPYC).", "r²SCAN single point (14 atoms, 384 k-points, spin-polarised): 54 s on 16 vCPUs (AMD EPYC).", "Together these used 49 vCPU-minutes."]}}